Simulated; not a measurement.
{"material": "amorphous Hf₈₅Y₁₅ oxide", "family": "amorphous high-κ oxides", "design": {"base": "Hf", "second": "Y", "second_percent": 15, "third": null, "third_percent": 0, "fourth": null, "fourth_percent": 0, "nitrogen": 0}, "nominal_atomic_percent": {"Hf": 29.06, "O": 65.81, "Y": 5.13}, "method": "One cell of this glass, which learned potentials quenched from the melt and DFT then relaxed. One cell's values scatter about the glass's. Springs kept the hot anions from pairing. So fast a quench leaves more disorder than a real glass has, and the composition may really crystallise or unmix. VASP then calculated the cells in r²SCAN+rVV10 at one k-point, without spin. A learned potential proposes how the ions follow a strain or a field, and directions in which it slides are pinned. That can leave one cell's modulus a fifth too high. The moduli are Voigt's averages, an upper bound. Neighbours are counted within 1.32 times the cation's usual distance to its three nearest anions, and their means are over the cations. The mean bond length averages each kind of bond's median. The formation energy is from the elements' crystals and molecules, with no correction. The electrons' responses are plain r²SCAN's. The spectrum is of independent electrons on a finer mesh, with the empty bands raised by HSE06's shift. Tauc's line is fitted where α is 30,000 to 200,000 per cm, and no gap is given where it ends well below the cells' lowest transitions. The index is at 633 nm, from ε∞ in a finite field, with that spectrum's dispersion.", "check_against_measurements": {"summary": "Against measurements on dense films and bulk glasses of oxides and oxynitrides, this method's mean error, and its root-mean-square error in a change, were: density 1% low and 5% (45 cases); Young's modulus 18% low and 21% (29 cases); index 1% high and 3% (34 cases); dielectric constant κ 3% low and 37% (76 cases); Tauc gap 13% low and 23% (31 cases, and 1 with no value). Over amorphous materials of all sorts, they were 1% high and 2% for 50 bond lengths, and 1% high and 13% for 53 coordination numbers. No formation energy or thermal conductivity was compared.", "properties": {"density": {"bar": "met", "least_change_taken_as_resolved": "12%"}, "Young's modulus": {"bar": "missed, with an error in a change of 21% (23% among films), against a bar of 11% and 64% for predicting no change", "least_change_taken_as_resolved": "26%"}, "refractive index": {"bar": "missed, with an error in a change of 4.1% among films, against a bar of 3.5% and 19% for predicting no change", "least_change_taken_as_resolved": "7%"}, "dielectric constant κ": {"bar": "missed, with an error in a change of 37% (45% among films), against a bar of 15% and 90% for predicting no change", "least_change_taken_as_resolved": "57%"}, "Tauc gap": {"bar": "missed, with an error in a change of 23%, against a bar of 9% and 39% for predicting no change", "least_change_taken_as_resolved": "26%"}, "mean bond length": {"bar": "missed, with an error in a change of 2.7% among films, against a bar of 2% and 22% for predicting no change", "least_change_taken_as_resolved": "4%"}, "mean coordination number": {"bar": "missed, with an error in a change of 13% (15% among films), against a bar of 10% and 69% for predicting no change", "least_change_taken_as_resolved": "17%"}}}, "atoms_in_the_cell": {"Hf": 29, "O": 67, "Y": 6}, "density_g_per_cm3": 8.763, "youngs_modulus_gpa": 148.605, "mean_coordination": 6.343, "mean_bond_length_angstrom": 2.137, "formation_energy_ev_per_atom": -3.767, "bulk_modulus_gpa": 138.217, "shear_modulus_gpa": 56.256, "failures": [], "structure_from_the_learned_potential": {"cubic_cell_side_angstrom": 10.873, "positions_angstrom": {"Hf": [[1.678, 1.95, 3.853], [5.615, 9.633, 1.155], [8.991, 9.602, 0.954], [7.082, 3.733, 4.998], [10.78, 7.58, 2.649], [9.991, 4.528, 2.006], [3.691, 4.373, 3.67], [2.573, 8.735, 9.754], [9.953, 1.077, 8.783], [2.534, 4.114, 0.037], [6.378, 4.559, 1.331], [4.585, 10.76, 4.191], [7.956, 4.053, 8.858], [1.898, 10.094, 2.119], [2.284, 7.798, 4.941], [4.568, 1.777, 1.565], [2.045, 0.328, 6.585], [3.455, 6.74, 1.492], [0.247, 6.537, 9.958], [7.543, 0.559, 6.622], [2.759, 1.145, 9.799], [7.761, 1.612, 2.433], [7.955, 9.344, 4.145], [9.98, 2.725, 5.382], [0.128, 1.82, 0.746], [7.514, 6.823, 6.855], [10.551, 5.85, 5.565], [2.075, 4.269, 7.175], [8.002, 6.823, 10.524]], "O": [[0.09, 4.123, 6.606], [7.138, 8.43, 0.504], [0.352, 10.851, 7.709], [1.926, 7.239, 0.105], [0.481, 3.84, 0.655], [6.383, 10.255, 5.334], [10.706, 6.269, 1.11], [5.434, 4.795, 4.608], [2.497, 2.094, 0.919], [6.702, 5.081, 10.162], [0.74, 0.854, 2.39], [7.065, 7.249, 8.756], [8.893, 9.967, 5.845], [1.954, 9.157, 6.414], [5.574, 7.271, 6.569], [4.571, 3.758, 1.873], [3.444, 6.396, 3.935], [9.895, 0.284, 10.772], [7.264, 3.676, 2.973], [4.025, 4.556, 7.425], [3.953, 5.575, 10.719], [9.312, 2.582, 1.559], [1.662, 6.178, 6.128], [0.883, 8.059, 8.79], [2.431, 3.671, 5.066], [0.697, 1.452, 5.518], [2.101, 10.38, 0.086], [0.058, 3.182, 3.568], [3.979, 7.947, 8.633], [9.573, 8.06, 10.443], [6.326, 2.209, 5.996], [9.062, 2.027, 7.093], [7.644, 7.451, 4.902], [8.736, 10.715, 2.846], [1.568, 4.969, 9.173], [7.324, 0.02, 0.848], [5.928, 0.264, 7.909], [10.52, 5.747, 3.555], [8.877, 2.554, 9.719], [8.252, 5.454, 1.293], [3.932, 10.548, 2.203], [0.859, 1.823, 9.712], [3.663, 2.108, 3.492], [3.061, 10.507, 8.456], [8.362, 10.803, 8.472], [4.097, 8.829, 4.9], [6.39, 2.864, 8.728], [6.463, 2.488, 0.828], [0.194, 7.923, 4.776], [0.096, 9.302, 1.601], [2.039, 8.133, 2.82], [8.328, 1.922, 4.503], [4.14, 8.447, 0.492], [9.34, 5.547, 9.45], [3.762, 2.88, 9.787], [6.064, 9.121, 3.069], [2.312, 10.785, 4.182], [9.572, 6.96, 6.91], [7.224, 4.875, 7.059], [8.904, 8.209, 2.624], [2.44, 2.187, 7.577], [5.891, 1.021, 3.001], [4.805, 0.446, 10.793], [5.399, 6.265, 2.08], [2.466, 5.008, 1.989], [8.937, 4.516, 5.171], [4.011, 0.532, 6.05]], "Y": [[10.638, 8.911, 6.948], [6.835, 1.077, 9.849], [4.973, 6.024, 8.733], [5.526, 7.154, 4.245], [4.746, 9.386, 7.135], [4.732, 2.377, 7.435]]}}, "structure_relaxed_by_dft": {"cubic_cell_side_angstrom": 10.872, "positions_angstrom": {"Hf": [[1.677, 1.958, 3.859], [5.62, 9.642, 1.16], [8.991, 9.597, 0.959], [7.072, 3.743, 5.008], [10.788, 7.58, 2.652], [10.003, 4.531, 2.005], [3.696, 4.377, 3.653], [2.57, 8.736, 9.748], [9.948, 1.071, 8.789], [2.546, 4.111, 0.03], [6.377, 4.546, 1.32], [4.581, 10.764, 4.196], [7.983, 4.038, 8.842], [1.9, 10.1, 2.119], [2.285, 7.787, 4.937], [4.558, 1.777, 1.55], [2.035, 0.331, 6.587], [3.454, 6.747, 1.484], [0.247, 6.541, 9.96], [7.537, 0.57, 6.616], [2.744, 1.137, 9.793], [7.75, 1.614, 2.441], [7.954, 9.346, 4.143], [9.972, 2.719, 5.382], [0.111, 1.823, 0.742], [7.516, 6.83, 6.859], [10.546, 5.844, 5.555], [2.068, 4.272, 7.178], [8.002, 6.819, 10.536]], "O": [[0.091, 4.111, 6.593], [7.136, 8.428, 0.511], [0.348, 10.843, 7.709], [1.917, 7.238, 0.108], [0.497, 3.834, 0.659], [6.382, 10.268, 5.332], [10.691, 6.271, 1.108], [5.43, 4.805, 4.604], [2.506, 2.088, 0.898], [6.717, 5.075, 10.158], [0.761, 0.874, 2.374], [7.072, 7.251, 8.764], [8.89, 9.973, 5.848], [1.956, 9.157, 6.403], [5.572, 7.274, 6.566], [4.558, 3.757, 1.844], [3.442, 6.396, 3.935], [9.89, 0.278, 10.768], [7.231, 3.655, 2.981], [4.022, 4.545, 7.429], [3.948, 5.586, 10.704], [9.311, 2.588, 1.579], [1.664, 6.167, 6.136], [0.883, 8.057, 8.784], [2.449, 3.663, 5.069], [0.685, 1.449, 5.519], [2.098, 10.378, 0.087], [0.057, 3.182, 3.579], [3.987, 7.943, 8.642], [9.578, 8.059, 10.456], [6.312, 2.217, 5.993], [9.054, 2.051, 7.114], [7.645, 7.455, 4.906], [8.736, 10.719, 2.852], [1.567, 4.964, 9.169], [7.33, 0.021, 0.857], [5.92, 0.273, 7.905], [10.541, 5.742, 3.547], [8.894, 2.557, 9.745], [8.25, 5.438, 1.306], [3.93, 10.55, 2.205], [0.85, 1.824, 9.705], [3.657, 2.125, 3.467], [3.051, 10.494, 8.456], [8.355, 10.8, 8.468], [4.094, 8.831, 4.886], [6.414, 2.862, 8.716], [6.465, 2.483, 0.826], [0.193, 7.903, 4.778], [0.091, 9.316, 1.62], [2.034, 8.13, 2.823], [8.313, 1.916, 4.519], [4.128, 8.458, 0.504], [9.342, 5.542, 9.457], [3.776, 2.865, 9.787], [6.072, 9.126, 3.073], [2.312, 10.8, 4.176], [9.57, 6.948, 6.912], [7.226, 4.879, 7.047], [8.905, 8.206, 2.629], [2.432, 2.18, 7.585], [5.882, 1.01, 2.987], [4.817, 0.431, 10.792], [5.393, 6.251, 2.073], [2.469, 5.012, 1.983], [8.939, 4.519, 5.156], [4.004, 0.532, 6.056]], "Y": [[10.64, 8.899, 6.944], [6.836, 1.079, 9.85], [4.986, 6.018, 8.721], [5.529, 7.155, 4.239], [4.744, 9.383, 7.131], [4.725, 2.372, 7.446]]}}, "run_times": ["melt and quench on the learned potential PET-MAD-S 1.6, 6 runs (97 to 102 atoms): 3,943 to 8,044 s each on 4 vCPUs (AMD EPYC, Intel Xeon).", "r²SCAN+rVV10 relaxation in VASP, 6 runs (97 to 102 atoms): 313 to 1,381 s each on 16 vCPUs (AMD EPYC, Intel Xeon).", "r²SCAN response to a field in VASP, 4 runs (97 to 102 atoms): 911 to 1,668 s each on 16 vCPUs (AMD EPYC).", "r²SCAN+rVV10 force constants in VASP, 4 runs (97 to 102 atoms): 541 to 764 s each on 16 vCPUs (AMD EPYC, Intel Xeon).", "r²SCAN+rVV10 elastic constants in VASP, 5 runs (97 to 102 atoms): 650 to 1,457 s each on 16 vCPUs (AMD EPYC, Intel Xeon).", "HSE06 levels in VASP, 4 runs (97 to 102 atoms): 176 to 384 s each on 16 vCPUs (AMD EPYC, Intel Xeon).", "r²SCAN optical spectrum in VASP, 4 runs (97 to 102 atoms): 570 to 704 s each on 16 vCPUs (AMD EPYC, Intel Xeon).", "r²SCAN+rVV10 elastic constants in VASP, with no result: 937 s on 16 vCPUs (AMD EPYC)."]}